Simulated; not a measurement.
{"formula": "Sn3N4", "space_group": "Fd-3m", "property": "an insulator's quasiparticle gap, as photoemission measures it", "method": {"name": "G₀W₀, starting from the crystal as relaxed in r²SCAN", "program": "dft", "settings": {"start": "HSE06"}, "as_run": ["G₀W₀ from HSE06, by the DFT code, on the structure that r²SCAN relaxed in the DFT code, with the screening's full dependence on frequency and without spin–orbit coupling or phonons."], "by_quantity": ["band gap, least direct gap: G₀W₀ from HSE06"], "in_general": "One step of many-body perturbation theory corrects a starting functional's band edges for screened exchange and correlation. Excitons, phonons and spin–orbit coupling, which usually lower absorption edges, are left out. Started from r²SCAN it averaged 0.1 eV above 24 simple solids' measured gaps, and started from HSE06 0.3, scattering by 0.2. From r²SCAN, shallow filled d levels left gaps too narrow, by 1.4 eV in CuCl and 0.5 in ZnO, probably partly because our basis is incomplete. The DFT code calculates the quasiparticle levels. Our own scripts extrapolate them in plane waves and k-points, interpolate the corrections onto the crystal's denser bands, and for heavy atoms may estimate spin–orbit coupling from its effect in r²SCAN."}, "notes": ["G₀W₀ from HSE06, by the DFT code, on the structure that r²SCAN relaxed in the DFT code, with the screening's full dependence on frequency and without spin–orbit coupling or phonons."], "caution": "Some of these results are doubtful; see the notes after them.", "values": {"band_gap_by_G₀W₀_from_HSE06_in_eV": 1.88, "least_direct_gap_by_G₀W₀_from_HSE06_in_eV": 1.88, "excess_of_the_least_direct_gap_over_the_band_gap_by_G₀W₀_from_HSE06_in_eV": 0}, "structure": {"origin_choice": 2, "cell": {"a": 9.037}, "sites": [["Sn", "8a", 0.125, 0.125, 0.125], ["Sn", "16d", 0.5, 0.5, 0.5], ["N", "32e", 0.259, 0.259, 0.259]], "relaxed_in": "r²SCAN", "starting_structure": "a calculated one from the Materials Project"}, "notes_on_the_results": {"notes": ["Band gap by G₀W₀: 1.88 eV, direct, at Γ. Other k-points, in another valley or along a flat band, lie so near an edge in energy that whether the gap is direct is too close to tell. Taken at face value, the valence band is about as high at a point near k = (0.62, 0.62, 0) as at Γ. Here k is in the reciprocal axes of the conventional cell.", "In HSE06, G₀W₀'s two edge states lie 1.64 eV apart. With bare exact exchange in place of HSE06's exchange and correlation they would lie 8.0 eV apart, so screening takes back 6.1 eV. The quasiparticles' weights Z are 0.78 at the top and 0.82 at the bottom.", "Convergence: 64 k-points, with the screening and the empty bands cut off at 100 eV, give an unconverged 1.76 eV. Extrapolating the mesh, from 27 and 64 points, changes that by +0.01 eV. Extrapolating the basis, by runs with harder PAW files and cutoffs of up to 260 eV on a coarser mesh, from r²SCAN, and by a remainder that is fitted to higher cutoffs in small cells, changes it by +0.11 eV. The numerical error is about ±0.06 eV, mostly from the basis.", "Spin–orbit coupling changes r²SCAN's gap by under 0.02 eV."], "on_the_method": {"caveats": ["The numerical error is about ±0.06 eV, mostly from the basis."], "uncertainty_of_the_calculation": {"band gap": "0.06 eV"}}}, "run_times": {"this_calculation": ["G₀W₀@HSE06 quasiparticle energies with their ground state (14 atoms, 3×3×3 k-mesh, 481 bands, 100 eV screening cutoff): 29 s on 4 vCPUs (AMD EPYC).", "G₀W₀@HSE06 quasiparticle energies with their ground state (14 atoms, 4×4×4 k-mesh, 481 bands, 100 eV screening cutoff): 29 s on 16 vCPUs (AMD EPYC).", "G₀W₀@r²SCAN quasiparticle energies with their ground state, 4 runs (14 atoms, 4 k-points): from 5 s (481 bands, 100 eV screening cutoff) to 37 s (1,842 bands, 260 eV screening cutoff) on 4 vCPUs (AMD EPYC), summing to 63 s.", "r²SCAN single point with band energies (14 atoms, 5×5×5 k-mesh, bands at 7 k-points): 4 s on 4 vCPUs (AMD EPYC).", "r²SCAN+SOC single point with band energies (14 atoms, 5×5×5 k-mesh, with a search for the band edges over many further k-points): 9 s on 16 vCPUs (Intel Xeon).", "Together these used 17 vCPU-minutes."]}}